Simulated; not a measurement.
{"series": "As between the atoms in AlN, at each charge, as a scatterer of heat", "what_changes": "the charge", "about": "These values are gathered from the members' own records, and the series may have further members that aren't given here. A pair of members is compared in the methods that have both. The methods disagree on it if two put it in opposite orders, each by more than any stated margin, and it's otherwise too close to tell if one is within that margin. Signs are counted likewise. A percentage is null where the mean size is within the margin. Agreement between methods doesn't show that they're right.", "quantities": [{"quantity": "the thermal resistivity that 1e20 defects per cm³ add at 300 K, in m K/kW", "methods_and_checks": ["Each value is from VASP's force constants in that method, our T-matrix for one defect, and phono3py's Boltzmann equation, with our own sum over the three lowest branches. HSE06 and PBEsol take part of their force constants from r²SCAN, so the three aren't independent. Scattering by free carriers is left out, and for dopants that give them the measured added resistivity is typically four times r²SCAN's. For other impurities r²SCAN's is typically off by a factor of 1.6, either way. Both missed our pass mark of 1.5. Defects nearly always lower the conductivity, so the tally of signs says little here."], "members": [{"member": "a charge of 0", "r²SCAN": 7.38, "HSE06": 7.4, "PBEsol": 8.44}, {"member": "a charge of −1", "note": "It's rough in r²SCAN and PBEsol, for a reason that its own record gives.", "r²SCAN": 11.0, "HSE06": 10.5, "PBEsol": 11.7}], "agreement": {"all methods": {"on_each_member's_sign": {"agree": 2, "disagree": 0}, "on_each_pair's_order": {"agree": 1, "disagree": 0}}, "HSE06 against r²SCAN": {"on_each_member's_sign": {"agree": 2, "disagree": 0}, "on_each_pair's_order": {"agree": 1, "disagree": 0}, "mean_difference": -0.24, "mean_absolute_difference_as_percent_of_the_mean_size": 2.8, "mean_absolute_difference_in_changes_between_members_as_percent_of_their_mean_size": 14.4}, "PBEsol against r²SCAN": {"on_each_member's_sign": {"agree": 2, "disagree": 0}, "on_each_pair's_order": {"agree": 1, "disagree": 0}, "mean_difference": 0.88, "mean_absolute_difference_as_percent_of_the_mean_size": 9.6, "mean_absolute_difference_in_changes_between_members_as_percent_of_their_mean_size": 9.9}}}, {"quantity": "the fall in the conductivity, as a mean over directions, at 300 K with 1e20 defects per cm³, in per cent", "methods_and_checks": ["Each value is from VASP's force constants in that method, our T-matrix for one defect, and phono3py's Boltzmann equation, with our own sum over the three lowest branches. HSE06 and PBEsol take part of their force constants from r²SCAN, so the three aren't independent. Scattering by free carriers is left out, and for dopants that give them the measured added resistivity is typically four times r²SCAN's. For other impurities r²SCAN's is typically off by a factor of 1.6, either way. Both missed our pass mark of 1.5. Defects nearly always lower the conductivity, so the tally of signs says little here."], "members": [{"member": "a charge of 0", "r²SCAN": 71.4, "HSE06": 71.2, "PBEsol": 72.2}, {"member": "a charge of −1", "note": "It's rough in r²SCAN and PBEsol, for a reason that its own record gives.", "r²SCAN": 78.9, "HSE06": 77.8, "PBEsol": 78.2}], "agreement": {"margin": 1.0, "all methods": {"on_each_member's_sign": {"agree": 2, "disagree": 0}, "on_each_pair's_order": {"agree": 1, "disagree": 0}}, "HSE06 against r²SCAN": {"on_each_member's_sign": {"agree": 2, "disagree": 0}, "on_each_pair's_order": {"agree": 1, "disagree": 0}, "mean_difference": -0.65, "mean_absolute_difference_as_percent_of_the_mean_size": 0.9, "mean_absolute_difference_in_changes_between_members_as_percent_of_their_mean_size": 12.0}, "PBEsol against r²SCAN": {"on_each_member's_sign": {"agree": 2, "disagree": 0}, "on_each_pair's_order": {"agree": 1, "disagree": 0}, "mean_difference": 0.05, "mean_absolute_difference_as_percent_of_the_mean_size": 1.0, "mean_absolute_difference_in_changes_between_members_as_percent_of_their_mean_size": 20.0}}}]}